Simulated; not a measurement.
{"formula": "BaGd2Mn2O7", "space_group": "P4_2/mnm", "property": "relaxed structure and formation energy", "method": {"name": "r²SCAN+U (U = 1.7 eV on Mn)", "program": "dft", "known_error": "On oxides and halides with a U in our tests, it missed measured formation enthalpies by 0.03 eV per atom and volumes by 1% on average. Its competing phases and elements may have used any of our builds. Put on one zero, their energies agreed within 0.13 meV per atom in nine of ten, but about one magnetic run in fifty ended in another state."}, "notes": ["A learned potential took the relaxation's first steps, and DFT finished it. No distortion of lower symmetry was looked for, except any that an order of spins or orbitals brings, so the crystal may be unstable against one.", "The hull is built from a list of measured and predicted phases of these elements, in the same method. Most of those were relaxed by a learned potential and then loosely by DFT, which in a few left the potential's cell as it was.", "The energies of the metals with a U, and of O₂, F₂ and Cl₂, each have a shift that is fitted to measured formation enthalpies.", "The states at the Fermi level are averaged over about 0.1 eV.", "A label such as O1 counts that element's sites, in the structure's order.", "The formation energy is relative to bcc Ba, ferromagnetic hcp Gd, Mn's fitted energy and O₂'s fitted energy.", "r²SCAN+U can choose the wrong magnetic order, or give one to a crystal that really has none."], "caution": "Some of these results are doubtful; see the notes after them.", "values": {"formation_energy_eV_per_atom": -2.998, "energy_above_hull_meV_per_atom": 3, "band_gap_eV": 0.0, "states_at_fermi_level_per_eV_per_atom": 0.09, "unenhanced_sommerfeld_coefficient_mJ_per_K2_per_mol_of_atoms": 0.21, "density_g_per_cm3": 7.25, "volume_Å3_per_atom": 12.86, "magnetic_order": "antiferromagnetic", "kind_of_order_is_decided_in_this_method": false, "net_moment_μB_per_formula_unit": 0.0, "dimensions_of_bonding": 3, "is_polar": false, "nearest_neighbours_Å": {"Mn–O": 1.98, "Gd–O": 2.22, "Ba–O": 2.7}, "neighbours": {"Ba": "12 O at 2.70 to 3.18 Å [BaO₁₂ cuboctahedron]", "Gd": "7 O at 2.22 to 2.47 Å [2 more O at 3.26 Å]", "Mn": "6 O at 1.98 to 2.18 Å [MnO₆ octahedron, uneven bonds, angles 80 to 99°]", "O1 and O4": "2 Mn at 1.98 to 2.00 Å (169 to 175° apart), 2 Gd at 2.44 to 2.47 Å and 2 Ba at 2.74 to 2.97 Å", "O2": "2 Mn at 1.98 Å (155° apart), 2 Gd at 2.45 Å and 2 Ba at 3.18 Å", "O3": "2 Mn at 2.04 Å (173° apart) and 4 Ba (2 at 2.70 and 2 at 2.87 Å)", "O5": "1 Mn at 2.18 Å and 3 Gd (1 at 2.22 and 2 at 2.42 Å)"}, "shortest_distances_of_other_pairs_Å": {"Gd–Mn": 3.13, "Ba–Mn": 3.44, "Gd–Gd": 3.58, "Ba–Gd": 3.65, "Ba–Ba": 3.85, "Mn–Mn": 3.88}, "lowest_mixture_of_other_formulas": [{"formula": "Ba2Gd2Mn4O11", "space_group": "Ibam", "share_of_atoms": 0.792, "formation_energy_eV_per_atom": -2.788, "structure_is_by_analogy": true}, {"formula": "Gd2O3", "space_group": "Ia-3", "share_of_atoms": 0.208, "formation_energy_eV_per_atom": -3.81, "structure_is_from": "the Materials Project"}], "energy_above_that_mixture_meV_per_atom": 3}, "measured": ["Measured at an unlisted temperature: a = 5.537 Å and c = 20.618 Å (Kamegashira et al., Materials Letters 57, 1941, 2003; COD 1532981). The relaxed volume is 2.4% smaller. In the measured cell, the relaxed fractional coordinates put every atom within 0.05 Å of its measured place.", "Measured: volume 13.17 Å³/atom (diffraction)."], "structure": {"cell": {"a": 5.568, "c": 19.903}, "sites": [["Ba", "4f", 0.2446, 0.2446, 0], ["Gd", "8j", 0.2276, 0.2276, 0.1833], ["Mn", "8j", 0.246, 0.246, 0.3975], ["O", "4e", 0, 0, 0.0981], ["O", "4e", 0, 0, 0.3761], ["O", "4g", 0.2706, 0.7294, 0], ["O", "8h", 0, 0.5, 0.1118], ["O", "8j", 0.3053, 0.3053, 0.2903]], "relaxed_in": "r²SCAN+U (U = 1.7 eV on Mn)", "before_relaxation": {"source": "a measured one from the Crystallography Open Database", "space_group": "P4_2/mnm", "cell": {"a": 5.537, "c": 20.618}, "sites": [["Ba", "4f", 0.2439, 0.2439, 0], ["Gd", "8j", 0.2302, 0.2302, 0.1834], ["Mn", "8j", 0.2464, 0.2464, 0.397], ["O", "4e", 0, 0, 0.0987], ["O", "4e", 0, 0, 0.3762], ["O", "4g", 0.27, 0.73, 0], ["O", "8h", 0, 0.5, 0.1109], ["O", "8j", 0.3, 0.3, 0.2904]]}}, "notes_on_the_results": {"notes": ["Through its 12 O, Ba shares faces with 4 Ba, 2 Gd and 8 Mn, and corners with 4 Ba and 8 Gd. Through its 7 O, Gd shares faces with 1 Ba, 1 Gd and 2 Mn, edges with 2 Mn, and corners with 4 Ba, 7 Gd and 1 Mn. Through its 6 O, Mn shares faces with 4 Ba and 2 Gd, edges with 2 Gd, and corners with 1 Gd and 5 Mn (Mn–O–Mn 155 to 175°).", "Another structure of this formula, one built by analogy with a form of BaNd₂Mn₂O₇, in space group I4/mmm, lies 24 meV per atom above the crystal.", "The relaxed crystal is itself among the listed phases, one from the Materials Project, and the Materials Project or the COD lists a sample in its space group.", "The magnetic order is undecided, since the lowest states are too close to rank with confidence.", "Occupations of the d shells' natural orbitals, out of 1 for each spin, with U = 1.7 eV on Mn: Mn, majority 1.00, 0.99 × 2, 0.83, 0.71 and minority 0.19, 0.16, 0.08, 0.07 × 2.", "The electrons with a U may settle in several states, and this is the lowest that a search found in this cell.", "The crystal comes out as a metal with its U, which suits insulators: a U favours moments, and an order of charges or orbitals that would open a gap can be missed."]}, "run_times": {"relaxation_and_ground_state": ["The learned potential PET-OMat, first guess at the structure, which DFT may not use (48 atoms): 11 s on 4 vCPUs (AMD EPYC).", "r²SCAN+U single point, 2 runs (48 atoms, 16 k-points, spin-polarised): 70 to 84 s each on 4 vCPUs (Intel Xeon).", "r²SCAN+U single point, 77 runs (spin-polarised): from 10 s to 3.0 min (both of those: 48 atoms, 32 k-points, light settings) on 16 vCPUs, summing to 76 min.", "r²SCAN+U search for the lowest filling of the orbitals, 2 runs (48 atoms, 9 k-points, spin-polarised, light settings): 52 s to 5.3 min each on 4 vCPUs.", "r²SCAN+U relaxation, 2 runs (48 atoms, spin-polarised): 2.1 min (32 k-points, 8 steps) and 2.1 min (64 k-points, 6 steps) on 16 vCPUs (Intel Xeon).", "r²SCAN+U single point with band energies (48 atoms, 243 k-points, bands at 97 k-points, spin-polarised): 2.5 min on 16 vCPUs (AMD EPYC).", "Together these used 23 vCPU-hours."]}}